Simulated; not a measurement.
{"formula": "BaMoSbO6", "space_group": "P312", "property": "relaxed structure and formation energy", "method": {"name": "r²SCAN+U (U = 2.7 eV on Mo)", "program": "dft", "known_error": "On oxides and halides with a U in our tests, it missed measured formation enthalpies by 0.03 eV per atom and volumes by 1% on average. Its competing phases and elements may have used any of our builds. Put on one zero, their energies agreed within 0.13 meV per atom in nine of ten, but about one magnetic run in fifty ended in another state."}, "notes": ["A learned potential took the relaxation's first steps, and DFT finished it. No distortion of lower symmetry was looked for, except any that an order of spins or orbitals brings, so the crystal may be unstable against one.", "The values with spin–orbit coupling rest on a further run, with no atom moved and the spins started along c. All the others leave it out.", "The hull is built from a list of measured and predicted phases of these elements, in the same method. Most of those were relaxed by a learned potential and then loosely by DFT, which in a few left the potential's cell as it was.", "The energies of the metals with a U, and of O₂, F₂ and Cl₂, each have a shift that is fitted to measured formation enthalpies.", "The formation energy is relative to bcc Ba, Mo's fitted energy, rhombohedral Sb and O₂'s fitted energy.", "Our list of phases has no other structure of this formula, so none was compared.", "Its gap is called direct or indirect in the zone of the magnetic cell, which is twice as large as the crystal's primitive cell and folds its bands.", "The gap in r²SCAN+U may be too narrow, but a U on Mo or W can also open a gap in a crystal that is really a metal.", "r²SCAN+U can choose the wrong magnetic order, or give one to a crystal that really has none.", "A U can give moments to a compound with one d electron that really has none, as it does the metal SrVO₃, and VO₂, whose ions really pair."], "caution": "Some of these results are doubtful; see the notes after them.", "structure": {"cell": {"a": 5.363, "c": 5.655}, "sites": [["Ba", "1a", 0, 0, 0], ["Mo", "1d", "1/3", "2/3", 0.5], ["Sb", "1f", "2/3", "1/3", 0.5], ["O", "6l", 0.0018, 0.4016, 0.6978]], "relaxed_in": "r²SCAN+U (U = 2.7 eV on Mo)", "before_relaxation": {"source": "a calculated one from the Alexandria database", "space_group": "P312", "cell": {"a": 5.434, "c": 5.743}, "sites": [["Ba", "1a", 0, 0, 0], ["Mo", "1d", "1/3", "2/3", 0.5], ["Sb", "1f", "2/3", "1/3", 0.5], ["O", "6l", 0.0012, 0.3986, 0.6976]]}}, "values": {"formation_energy_eV_per_atom": -2.248, "energy_above_hull_meV_per_atom": 70, "band_gap_eV": 1.78, "gap_is_direct": false, "least_direct_gap_eV": 1.85, "density_g_per_cm3": 5.32, "volume_Å3_per_atom": 15.65, "magnetic_order": "antiferromagnetic", "kind_of_order_is_decided_in_this_method": true, "net_moment_μB_per_formula_unit": 0.0, "formation_energy_with_spin_orbit_eV_per_atom": -2.243, "band_gap_with_spin_orbit_eV": 1.77, "dimensions_of_bonding": 3, "is_polar": false, "nearest_neighbours_Å": {"Mo–O": 1.98, "Sb–O": 1.99, "Ba–O": 2.75}, "neighbours": {"Ba": "6 O at 2.75 Å [BaO₆ octahedron, angles 85 to 95°; 6 more O at 3.64 Å]", "Mo": "6 O at 1.98 Å [MoO₆ octahedron, angles 78 to 103°]", "Sb": "6 O at 1.99 Å [SbO₆ octahedron, angles 77 to 103°]", "O": "1 Mo at 1.98 Å, 1 Sb at 1.99 Å (Mo–O–Sb 103°) and 1 Ba at 2.75 Å"}, "shortest_distances_of_other_pairs_Å": {"Mo–Sb": 3.1}, "lowest_mixture_of_other_formulas": [{"formula": "BaSb2O6", "space_group": "P-31m", "share_of_atoms": 0.5, "formation_energy_eV_per_atom": -2.174, "structure_is_from": "the Materials Project"}, {"formula": "BaMoO4", "space_group": "I4_1/a", "share_of_atoms": 0.333, "formation_energy_eV_per_atom": -2.666, "structure_is_from": "the Materials Project"}, {"formula": "MoO2", "space_group": "P4_2/mnm", "share_of_atoms": 0.167, "formation_energy_eV_per_atom": -2.052, "structure_is_from": "the Materials Project"}], "energy_above_that_mixture_meV_per_atom": 70}, "notes_on_the_results": {"notes": ["Through its 6 O, Ba shares corners with 6 Mo and 6 Sb. Through its 6 O, Mo shares edges with 3 Sb, and corners with 6 Ba. Through its 6 O, Sb shares edges with 3 Mo, and corners with 6 Ba.", "Occupations of the d shells' natural orbitals, out of 1 for each spin, with U = 2.7 eV on Mo: Mo, majority 0.95, 0.40 × 2, 0.33 × 2 and minority 0.37 × 2, 0.29 × 2, 0.18.", "The electrons with a U may settle in several states, and this is the lowest that a search found in this cell."]}, "run_times": {"relaxation_and_ground_state": ["The learned potential PET-MAD, first guess at the structure, which DFT may not use (9 atoms): 13 s on 4 vCPUs (Intel Xeon).", "r²SCAN+U single point, 11 runs: from 8 s (9 atoms, 4×4×4 k-mesh, light settings) to 34 s (9 atoms, 384 k-points, spin-polarised) on 4 vCPUs (AMD EPYC), summing to 3.7 min.", "r²SCAN+U single point (18 atoms, 192 k-points, spin-polarised): 34 s on 16 vCPUs (AMD EPYC).", "r²SCAN+U search for the lowest filling of the orbitals, 2 runs (spin-polarised, light settings): 20 s (18 atoms, 12 k-points) and 74 s (9 atoms, 3×3×3 k-mesh) on 4 vCPUs (AMD EPYC).", "r²SCAN+U relaxation (9 atoms, 81 k-points, spin-polarised, 8 steps): 26 s on 4 vCPUs (AMD EPYC).", "r²SCAN+U single point with band energies, 3 runs (18 atoms, 192 k-points, spin-polarised): from 62 s (bands at 78 k-points) to 75 s (bands at 17 k-points) on 16 vCPUs, summing to 3.4 min.", "r²SCAN+U single point with band energies (18 atoms, 24 k-points, bands at 11 k-points, spin-polarised): 31 s on 4 vCPUs (AMD EPYC).", "r²SCAN+U+SOC single point with band energies (18 atoms, 24 k-points, bands at 11 k-points): 80 s on 16 vCPUs (AMD EPYC).", "Together these used 1.8 vCPU-hours."]}}